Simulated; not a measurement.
{"formula": "MnFe", "space_group": "C2/m", "property": "Bader charges", "method": {"name": "r²SCAN, with Bader's analysis of the density", "program": "our DFT code", "known_error": "In our tests on over 100 crystals, our DFT code's and VASP's mean charges of an element differed by 0.01 e in the median, and by about 0.3 e at most, in perchlorates, where our DFT code's match a calculation with all the electrons."}, "notes": ["A Bader charge is not an oxidation state: in a salt it's usually smaller, and in an alloy it also counts how the atoms share the space.", "Our own script averages the atoms' charges, and gives any maximum of the density on a bond between two like atoms of a non-metal or metalloid to those atoms.", "Electrons between the atoms, as in an electride, count as an atom's unless the density has a maximum there.", "The remaining notes are on the crystal's structure and ground state.", "r²SCAN puts the magnetic metals Cr, Fe and Co too low in energy beside many of their compounds, so one that has been made can seem unstable, most of all where that element is among its competing phases.", "r²SCAN can give a metal moments that are too large, or that the real one lacks, and can choose the wrong order.", "r²SCAN's large moments on Mn made several metals' volumes over 5% too large in our tests."], "values": {"mean_charges_e": {"Mn": 0.18, "Fe": -0.18}, "mean_basin_volumes_Å3": {"Mn": 12.6, "Fe": 13.4}}, "structure": {"cell": {"a": 17.266, "b": 2.613, "c": 4.656, "beta": 98.34}, "sites": [["Mn", "4i", 0.0615, 0, 0.1767], ["Mn", "4i", 0.189, 0, 0.5643], ["Fe", "4i", 0.3136, 0, 0.9534], ["Fe", "4i", 0.4362, 0, 0.3317]], "relaxed_in": "r²SCAN", "starting_structure": "a calculated one from the Alexandria database"}, "ground_state": {"method": "r²SCAN", "program": "our DFT code", "energy_above_hull_meV_per_atom": 106, "magnetic_order": "antiferromagnetic"}, "run_times": {"this_property": ["Our DFT code, r²SCAN single point with Bader charges (16 atoms, 480 k-points, spin-polarised): 31 s on 16 vCPUs (AMD EPYC)."]}}